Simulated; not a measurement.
{"formula": "BaInGaF6", "space_group": "P3m1", "property": "dielectric response", "method": {"name": "r²SCAN perturbation theory, at 0 K", "program": "dft", "known_error": "In our tests against measurements, in r²SCAN, electronic permittivities of main-group and closed-shell compounds were typically 4% too high (65 crystals), and static ones from 20 to 40 were 16% off (20, mostly measured at room temperature)."}, "notes": ["The indices and the reflectance, at normal incidence, hold well below the gap and above the vibrations, and the polarisability is by Clausius and Mossotti's relation. A single permittivity is a mean over directions, and the single index and the reflectance follow from the mean electronic permittivity. The principal indices are listed lowest first, and the birefringence is their spread.", "Tensors have x along a and y in the plane of a and b, and a Born tensor is that of the atom at its site's listed position, with a row for each direction of the field. An element's sites are numbered in the structure's order.", "The listed frequencies are harmonic, at Γ and transverse, with each degenerate set given once. Stability away from Γ wasn't calculated.", "The static permittivity is for a cell that keeps its shape, so it leaves out any part from a piezoelectric strain.", "The remaining notes are on the crystal's structure and ground state.", "The gap of a halide in r²SCAN is typically 25 to 35% too narrow, by our tests."], "values": {"static_permittivity": 25.8, "electronic_permittivity": 2.93, "ionic_permittivity": 22.8, "refractive_index": 1.71, "principal_refractive_indices": [1.679, 1.73, 1.73], "birefringence": 0.051, "reflectance_below_the_gap": 0.069, "electronic_polarisability_Å3_per_formula_unit": 12.6, "static_permittivity_tensor": [[29.0, 0, 0], [0, 29.0, 0], [0, 0, 19.4]], "electronic_permittivity_tensor": [[2.99, 0, 0], [0, 2.99, 0], [0, 0, 2.82]], "born_charges_e": [{"site": "Ba", "mean": 2.82, "tensor": [[2.82, 0, 0], [0, 2.82, 0], [0, 0, 2.84]]}, {"site": "In", "mean": 2.04, "tensor": [[2.13, 0, 0], [0, 2.13, 0], [0, 0, 1.88]]}, {"site": "Ga", "mean": 3.12, "tensor": [[3.37, 0, 0], [0, 3.37, 0], [0, 0, 2.62]]}, {"site": "F1", "mean": -1.32, "tensor": [[-1.37, 0.14, 0.1], [0.14, -1.21, -0.06], [0.06, -0.04, -1.36]]}, {"site": "F2", "mean": -1.35, "tensor": [[-1.35, -0.23, 0.26], [-0.23, -1.61, -0.15], [0.27, -0.16, -1.08]]}], "infrared_active_frequencies_cm-1": [59, 69, 85, 88, 94, 188, 235, 245, 275, 281, 356, 463, 477, 522], "permittivity_that_each_adds": [3.15, 11.9, 0.08, 1.79, 4.16, 0.05, 0.43, 0.33, 0.11, 0.44, 0.0, 0.14, 0.28, 0.0], "other_optical_frequencies_cm-1": [75, 209], "highest_polar_longitudinal_frequency_cm-1": 524}, "structure": {"cell": {"a": 5.736, "c": 4.709}, "sites": [["Ba", "1a", 0, 0, 0], ["In", "1b", "1/3", "2/3", 0.4682], ["Ga", "1c", "2/3", "1/3", 0.6732], ["F", "3d", 0.5093, 0.4907, 0.9032], ["F", "3d", 0.8302, 0.1698, 0.4653]], "relaxed_in": "r²SCAN", "starting_structure": "a calculated one from the Alexandria database"}, "ground_state": {"method": "r²SCAN", "program": "dft", "energy_above_hull_meV_per_atom": 43, "magnetic_order": "none"}, "notes_on_the_results": {"notes": ["Of the 22.8 that the ions add to the mean permittivity, 11.9 comes from the vibration at 69 cm⁻¹ (kinetic energy 52% In and 43% F), 4.16 from that at 94 cm⁻¹ (47% F and 46% Ba) and 3.15 from that at 59 cm⁻¹ (64% In, 19% F and 17% Ga). The polar vibrations' mean frequency, weighted by what each adds and taken over inverse squares, is 75 cm⁻¹.", "The lowest optical vibration's kinetic energy is 64% In, 19% F and 17% Ga, and the highest one's 100% F."]}, "run_times": {"this_property": ["r²SCAN DFPT Γ-point phonons, permittivity and Born charges with their ground state (9 atoms, 80 k-points, further k-points of its own for the field's response): 34 s on 16 vCPUs (Intel Xeon)."]}}